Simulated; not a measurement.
{"formula": "FeSn2", "space_group": "I4/mcm", "property": "vacancy", "of": {"defect": "Sn vacancy", "charge": 0}, "method": {"name": "r²SCAN supercell, relaxed in a fixed cell", "program": "dft", "known_error": "In 25 pure metals the vacancy's energy was 0.3 eV from the measured one on average and up to 1.1 eV off; no alloy or metallic compound was checked, and of magnetic compounds only two oxides, whose O vacancies were 0.3 and 0.9 eV too high."}, "notes": ["It is in an antiferromagnetic supercell of 48 atoms that repeats every 10.6 Å.", "The values leave out spin–orbit coupling.", "The remaining notes are on the crystal's structure and ground state.", "r²SCAN puts the magnetic metals Cr, Fe and Co too low in energy beside many of their compounds, so one that has been made can seem unstable, most of all where that element is among its competing phases. r²SCAN puts grey tin, the reference for Sn, about 0.1 eV per atom too far below white tin, the metal (against the real difference in Mehl et al., arXiv:2010.07168). So a metal's formation energy can be about 0.1 eV too high for each Sn atom, as our fit to measured intermetallics also finds, with a wide scatter. That changes its energy above the hull only where elemental Sn is a competing phase.", "r²SCAN can give a metal moments that are too large, or that the real one lacks, and can choose the wrong order."], "caution": "Some of these results are doubtful; see the notes after them.", "structure": {"cell": {"a": 6.589, "c": 5.311}, "sites": [["Fe", "4a", 0, 0, 0.25], ["Sn", "8h", 0.1611, 0.6611, 0]], "relaxed_in": "r²SCAN", "starting_structure": "a measured one from the Crystallography Open Database"}, "values": {"formation_energy_with_its_atom_put_in_its_element_eV": 1.17, "the_same_with_no_atom_moved_eV": 1.44, "element_as": "grey Sn (space group Fd-3m)", "change_of_net_moment_muB": 0.0}, "ground_state": {"method": "r²SCAN", "program": "dft", "energy_above_hull_meV_per_atom": 124, "magnetic_order": "antiferromagnetic"}, "notes_on_the_results": {"notes": ["Relaxing moves the nearest atoms: 4 Fe by 0.10 Å outwards on average; 3 Sn by between 0.17 Å inwards and 0.10 Å outwards.", "A learned potential (PET-OMat) gave DFT its first guess, and found no other low minimum by pushing the atoms around this vacancy.", "The crystal lies above a mixture that has elemental Sn, so Sn's chemical potential in it may be above the element's, which would raise the energy by as much."]}, "run_times": {"this_property": ["The learned potential PET-OMat, relaxations of a supercell with a vacancy (47 atoms, 1 defect position): 27 s on 16 vCPUs (AMD EPYC).", "r²SCAN relaxation in a fixed cell, 2 runs (3×3×3 k-mesh, spin-polarised): 1.8 min (48 atoms, 4 steps) and 2.3 min (47 atoms, 5 steps) on 16 vCPUs.", "r²SCAN single point, 3 runs (spin-polarised): from 14 s (12 atoms, 768 k-points) to 7.2 min (47 atoms, 192 k-points) on 16 vCPUs, summing to 9.2 min.", "r²SCAN single point (12 atoms, 108 k-points, spin-polarised): 11 s on 4 vCPUs (AMD EPYC).", "Together these used 3.7 vCPU-hours.", "Its runs, timed or not, include those on the perfect crystal, but not any shared ones behind its element's energy."]}}